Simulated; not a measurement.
{"formula": "Sr2GdTaO6", "space_group": "P2_1/c", "property": "effective masses", "method": {"name": "r²SCAN without spin–orbit coupling or phonons, as the bare bands' conductivity masses, averaged over each edge's carriers at 300 K", "program": "The DFT code and BoltzTraP2 26.3.1", "known_error": "We have no test on magnets or on bands as narrow as its holes', whose masses depend strongly on the functional, and whose real carriers often hop as small polarons."}, "notes": ["A carrier's mass is the harmonic mean over directions.", "The distance to the next band is the least at one k-point, among the states within 0.1 eV of the edge.", "A density-of-states mass is that of one band with both spins which would hold as many carriers.", "Spin–orbit coupling on its heavy atoms can change the masses markedly.", "The moments are held in their order, which a real crystal may have lost at 300 K. Another order, even of nearly the same energy, can halve or double a heavy mass.", "The remaining notes are on the crystal's structure and ground state.", "In a wide-gap oxide of Ti, V, Nb, Ta, Mo or W, the gap in r²SCAN is typically 0 to 15% below the measured edge of absorption, by our tests.", "r²SCAN can choose the wrong magnetic order, or give one to a crystal that really has none."], "caution": "The crystal's structure or ground state is in some doubt; see the notes after the results.", "values": {"electron_mass_mₑ": 0.82, "electron_masses_by_direction_mₑ": {"along b": 0.76, "at 3° from the normal to the ab plane": 0.83, "at 3° from a": 0.89}, "electron_density_of_states_mass_mₑ": 0.49, "effective_density_of_conduction_states_at_300_K_per_cm3": 8.6e+18, "conduction_bottom_at": "Γ", "distance_to_the_next_conduction_band_of_its_spin_eV": 0.08, "distance_to_the_conduction_bottom_of_the_other_spin_eV": 0.22, "hole_mass_mₑ": 3.2, "hole_masses_by_direction_mₑ": {"at 7° from c": 2.8, "along b": 3.0, "at 7° from the normal to the bc plane": 4.0}, "hole_density_of_states_mass_mₑ": 3.0, "effective_density_of_valence_states_at_300_K_per_cm3": 1.3e+20, "valence_top_at": "Γ", "distance_to_the_next_valence_band_of_its_spin_eV": 0.0, "distance_to_the_valence_top_of_the_other_spin_eV": 0.23}, "structure": {"cell": {"a": 5.831, "b": 5.932, "c": 10.119, "beta": 124.95}, "sites": [["Sr", "4e", 0.259, 0.0398, 0.7494], ["Gd", "2a", 0, 0, 0], ["Ta", "2d", 0.5, 0, 0.5], ["O", "4e", 0.1819, 0.0278, 0.2679], ["O", "4e", 0.2697, 0.6929, 0.0434], ["O", "4e", 0.3588, 0.2261, 0.0484]], "relaxed_in": "r²SCAN", "starting_structure": "a calculated one from the Materials Project"}, "ground_state": {"method": "r²SCAN", "program": "dft", "energy_above_hull_meV_per_atom": 0, "magnetic_order": "ferromagnetic", "kind_of_order_is_decided_in_this_method": false}, "notes_on_the_results": {"notes": ["The remaining notes are on the crystal's structure and ground state.", "The magnetic order is undecided, since the lowest states are too close to rank with confidence.", "The gap depends on the order: in r²SCAN and on the same k-points, another state, with opposed spins and no net moment, has a gap that is 0.14 eV wider."]}, "run_times": {"this_property": ["r²SCAN single point with band energies, 6 runs (20 atoms, 150 k-points, spin-polarised): from 32 s (bands at 289 k-points) to 88 s (bands at 320 k-points) on 16 vCPUs, summing to 6.3 min.", "BoltzTraP2, band interpolation and Boltzmann transport (20 atoms, 21 bands, 643 irreducible k-points): 46 s on 4 vCPUs (AMD EPYC).", "Together these used 1.7 vCPU-hours."]}}